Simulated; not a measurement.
{"formula": "Sr4Mg3Ir2", "space_group": "C2/m", "property": "plasma frequency and Fermi velocity", "method": {"name": "r²SCAN", "program": "The DFT code and BoltzTraP2 26.3.1", "known_error": "In our tests on 28 metals, its plasma frequencies missed the measured ones by 13% in the median and were mostly too high, most of all in the magnets Fe and FeSn, at 1.7 and 2.6 times the measured."}, "notes": ["BoltzTraP2 interpolated the bands from 1589 irreducible k-points. The sums over the Fermi surface are at 300 K, without spin–orbit coupling. The plasma frequency is Drude's, unscreened. All electrons are taken to have one mean free path λ, which isn't calculated. Correlations that make electrons heavier are left out."], "values": {"plasma_frequency_eV": 2.56, "rms_fermi_velocity_1e5_m_per_s": 3.7, "resistivity_times_mean_free_path_1e-16_ohm_m2": 29.9, "lowest_plasma_frequency_eV": 2.22, "highest_plasma_frequency_eV": 2.78, "resistivity_times_mean_free_path_along_best_axis_1e-16_ohm_m2": 24.8, "resistivity_times_mean_free_path_along_worst_axis_1e-16_ohm_m2": 40.9}, "structure": {"cell": {"a": 16.94, "b": 4.278, "c": 7.953, "beta": 109.77}, "sites": [["Sr", "4i", 0.2274, 0, 0.1717], ["Sr", "4i", 0.4241, 0, 0.6524], ["Mg", "2a", 0, 0, 0], ["Mg", "4i", 0.0944, 0, 0.7479], ["Ir", "4i", 0.4037, 0, 0.0512]], "relaxed_in": "r²SCAN", "starting_structure": "a calculated one from the Alexandria database"}, "ground_state": {"method": "r²SCAN", "program": "dft", "energy_above_hull_meV_per_atom": 58, "magnetic_order": "none"}, "notes_on_the_results": {"notes": ["The plasma frequency is 2.78 eV at 8° from c, 2.65 along b and 2.22 at 8° from the normal to the bc plane, with a root mean square of 2.56. On their own k-mesh, these sums have 0.55 states per eV and atom at the Fermi level.", "The resistivity times λ is 24.8 × 10⁻¹⁶ Ω m² at 2° from c, 28.0 along b and 40.9 at 2° from the normal to the bc plane, with a harmonic mean of 29.9."]}, "run_times": {"this_property": ["r²SCAN single point with band energies, 7 runs (9 atoms, 160 k-points): from 12 s (bands at 86 k-points) to 44 s (bands at 1,589 k-points) on 16 vCPUs (AMD EPYC), summing to 2.2 min.", "BoltzTraP2, band interpolation and Boltzmann transport, 4 runs (9 atoms, 6 bands): from 2 s (86 irreducible k-points) to 13 s (1,589 irreducible k-points) on 4 vCPUs (AMD EPYC), summing to 22 s.", "Together these used 37 vCPU-minutes."]}}